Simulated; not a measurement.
{"formula": "Ag2Al2Te3S", "space_group": "C2", "property": "surface energy and band edges", "of": {"face": "(1 1 -1)", "terminations": ["AlTe, with Te at 0.15 Å beneath it as cut", "S, with AgAlTe at 0.25 Å beneath it as cut"]}, "method": {"name": "r²SCAN+rVV10 on a slab, with HSE06 for the band edges that are marked so", "program": "dft", "known_error": "In our tests on ten faces, ionisation energies were on average 0.4 eV off in HSE06 and 0.8 in r²SCAN, and up to 1.1 and 1.7 too low (MgO), and seven faces' affinities 0.3 and 0.4 eV off on average, and up to 0.9 and 1.2; the surface energy is untested."}, "notes": ["The cut breaks 4.0 Ag–Te (2.79 to 2.82 Å), 2.0 Al–S (2.28 Å) and 2.0 Al–Te (2.62 Å) bonds per nm², for the two new faces together.", "The slab's two sides differ, so its energy and stress are their means, and any pair of numbers is in the order of the terminations.", "The slab is bare and stoichiometric. A learned potential (PET-OMat) chose its cut and starting positions, from which r²SCAN+rVV10 relaxed it, with its middle held. A reconstruction may have been missed.", "The values leave out spin–orbit coupling.", "The remaining notes are on the crystal's structure and ground state.", "r²SCAN+rVV10 puts Cu's and Ag's filled d levels too high, so such a compound's gap is typically 0.6 to 1.1 eV too narrow, and can close."], "caution": "Some of these results are doubtful; see the notes after them.", "structure": {"cell": {"a": 12.931, "b": 6.252, "c": 6.12, "beta": 116.75}, "sites": [["Ag", "4c", 0.1121, 0, 0.8313], ["Al", "4c", 0.1183, 0.4647, 0.3849], ["Te", "2a", 0, 0.7032, 0], ["Te", "4c", 0.2476, 0.2207, 0.2635], ["S", "2b", 0, 0.2751, 0.5]], "relaxed_in": "r²SCAN+rVV10", "starting_structure": "a calculated one, made by putting other elements into a structure from the Materials Project or the Crystallography Open Database and relaxing it with the learned potential PET-OMat", "slab": {"atoms": 40, "thickness_A": 21.9, "surface_cell": {"a": 7.18, "b": 7.31, "gamma": 105.7}}}, "values": {"mean_surface_energy_J_per_m2": 0.49, "ionisation_energy_eV": [5.5, 5.68], "electron_affinity_eV": [3.8, 3.98], "ionisation_energy_hse06_eV": [5.81, 5.98], "electron_affinity_hse06_eV": [3.66, 3.82], "mean_tensile_surface_stress_averaged_over_directions_N_per_m": 0.7, "outer_atoms_move_out_from_slab_middle_A": [{"Al": -0.76, "Te": 0.53}, {"S": 0.21}]}, "ground_state": {"method": "r²SCAN+rVV10", "program": "dft", "energy_above_hull_meV_per_atom": 37, "magnetic_order": "none"}, "notes_on_the_results": {"notes": ["Those differ slightly, which adds to the error of any difference between the runs, and can by itself fail a check.", "Relaxing moves Al atoms by up to 1.0 Å, so the values are of a face that has rearranged, and may no longer end as it was cut.", "Another cut of this face gives 0.46 J/m², as the mean of its two sides."]}, "run_times": {"this_property": ["The learned potential PET-OMat, first guess at the structure, which DFT may not use (8 atoms): 7 s on 4 vCPUs (AMD EPYC).", "The learned potential PET-OMat, screening and relaxations of candidate slabs, 3 runs (at most 128 atoms): from 68 s (1 face) to 8.5 min (15 faces) on 16 vCPUs (AMD EPYC), summing to 12 min.", "r²SCAN+rVV10 single point, 13 runs: from 8 s (8 atoms, 54 k-points) to 1.7 min (24 atoms, 12 k-points, cell with vacuum) on 4 vCPUs, summing to 9.5 min.", "r²SCAN+rVV10 single point, 3 runs (cell with vacuum): from 14 s (24 atoms, 12 k-points) to 29 s (40 atoms, 9 k-points) on 16 vCPUs (AMD EPYC), summing to 68 s.", "r²SCAN+rVV10 relaxation in a fixed cell, 3 runs (24 atoms, 9 k-points, cell with vacuum): from 46 s (5 steps) to 2.0 min (6 steps) on 4 vCPUs, summing to 3.7 min.", "r²SCAN+rVV10 relaxation in a fixed cell, 3 runs (9 k-points, cell with vacuum): from 37 s (24 atoms, 7 steps) to 1.8 min (32 atoms, 5 steps) on 16 vCPUs, summing to 3.2 min.", "r²SCAN+rVV10 relaxation in a fixed cell (24 atoms, 9 k-points, cell with vacuum, 7 steps): 5 s on one H100 GPU.", "r²SCAN+rVV10 single point with band energies, 5 runs (bands at 20 k-points, cell with vacuum): from 47 s to 71 s (both of those: 32 atoms, 12 k-points) on 16 vCPUs (AMD EPYC), summing to 4.7 min.", "HSE06 single point with band energies (8 atoms, 50 k-points, bands at 4 k-points): 21 s on 16 vCPUs (AMD EPYC).", "r²SCAN+rVV10 single point with band energies, 2 runs (8 atoms, bands at 1 k-point): 7 s (50 k-points) and 8 s (32 k-points) on 4 vCPUs.", "HSE06 single point (24 atoms, 4 k-points, cell with vacuum): 5.2 min on 16 vCPUs (AMD EPYC).", "r²SCAN+rVV10 relaxation in a fixed cell, 3 runs (9 k-points, cell with vacuum): from 34 s (32 atoms, 5 steps) to 49 s (40 atoms, 6 steps) on 16 vCPUs (AMD EPYC), summing to 2.1 min.", "r²SCAN+rVV10 single point, 3 runs (cell with vacuum): from 17 s to 28 s (both of those: 32 atoms, 12 k-points) on 16 vCPUs (AMD EPYC), summing to 66 s.", "r²SCAN+rVV10 single point, 4 runs (24 atoms, 4 k-points, cell with vacuum): 22 to 25 s each on 4 vCPUs (AMD EPYC), summing to 92 s.", "HSE06 single point, 4 runs (24 atoms, 4 k-points, cell with vacuum): 23 to 33 s each on 16 vCPUs (AMD EPYC), summing to 2.0 min.", "Together these used 9.5 vCPU-hours and 5 s of an H100.", "These runs were for 5 cuts of its faces together."]}}